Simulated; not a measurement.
{"formula": "HfCo2Cu", "space_group": "P4/mmm", "property": "optical response and colour of a metal", "method": {"name": "r²SCAN", "program": "dft", "known_error": "In our tests on 21 metals, its reflectance near 633 nm missed the measured one by 4 percentage points in the median, but by 19 to 28 in copper, TiN and AuAl₂, and in an earlier test by 38 in VN."}, "notes": ["The spectrum is that of independent particles, without local fields or spin–orbit coupling. The free electrons' damping isn't calculated, but taken as 0.1 eV. The transitions between bands are smeared by 0.1 eV, and their lifetimes, which would smooth peaks and dips, are left out.", "A reflectance is a flat surface's at normal incidence, and the colour is that of its mirror reflection in daylight. They and ε are means over polarisations. The film is free-standing and has that mean ε, and the sunlight is AM1.5G. The sphere is far smaller than the wavelength, and a value for a range is a mean over photon energy. The dip is the lowest clear local minimum from 390 to 750 nm, and its place is only rough.", "r²SCAN puts the filled d bands of Cu too high, so any transitions from them begin too low, in a true metal by some tenths of an eV. These are the figures of the magnetic order that is given, and can change much with that order. The plasma energy and colour can be far off if the moments are false.", "The lowest plasmon is taken as the first energy at which ε₁ rises through zero with an ε₂ under 2, or under 5 if that zero is sharp. The strongest peak of energy loss can lie far higher. Over 8 eV ε₁ often grazes zero, so the plasmon can be many eV wide, and another zero could have counted. Its energy hasn't been tested against measurement.", "The remaining notes are on the crystal's structure and ground state.", "r²SCAN puts the magnetic metals Cr, Fe and Co too low in energy beside many of their compounds, so one that has been made can seem unstable, most of all where that element is among its competing phases.", "r²SCAN can give a metal moments that are too large, or that the real one lacks, and can choose the wrong order."], "structure": {"cell": {"a": 3.824, "c": 3.508}, "sites": [["Hf", "1a", 0, 0, 0], ["Co", "2e", 0, 0.5, 0.5], ["Cu", "1c", 0.5, 0.5, 0]], "relaxed_in": "r²SCAN", "starting_structure": "a calculated one from the Alexandria database"}, "values": {"unscreened_plasma_energy_of_free_electrons_eV": 3.42, "least_unscreened_plasma_energy_over_polarisations_eV": 2.97, "polarisation_of_plasmon_and_onset": "across c", "lowest_plasmon_eV": 15.93, "interband_onset_eV": null, "reflectance_percent": {"450 nm": 55, "550 nm": 61, "633 nm": 62, "650 nm": 61}, "permittivity_at_633_nm": {"ε1": 12, "ε2": 41}, "dip_in_reflectance": {"wavelength_nm": 460, "reflectance_percent": 55}, "interband_ε2": {"0.5 eV": 22, "0.75 eV": 21, "1 eV": 25, "1.25 eV": 26, "1.5 eV": 31, "2 eV": 41, "3 eV": 26, "5 eV": 7.2}, "colour_CIELAB": {"L*": 82, "a*": 0, "b*": 5, "C*": 5}, "sunlight_absorbed_by_an_opaque_piece_percent": 42, "daylight_through_a_10_nm_film_percent": 12, "width_of_hyperbolic_range_eV": 0.0, "absorption_of_a_small_sphere_in_water_um2_per_um3": {"400 to 700 nm": 9.0, "700 to 1350 nm": 2.8}, "mean_interband_ε2_from_800_to_2500_nm": 25}, "ground_state": {"method": "r²SCAN", "program": "dft", "energy_above_hull_meV_per_atom": 159, "magnetic_order": "ferromagnetic"}, "notes_on_the_results": {"notes": ["The free electrons' plasma energy is 3.42 eV (3.6 across c and 3.0 along c). The plasmon is given for light polarised across c, where the crystal conducts best. That polarisation's ε₁ first rises through zero at 0.61 eV, but with an ε₂ of 26 that is too damped to count as a plasmon. The lowest zero that is sharp, or has little loss, is the plasmon at 15.93 eV.", "Up to 8 eV, the mean ε₂ of the transitions between bands has a local peak of 41 at 2.0 eV. For light polarised across c, the ε₂ of the transitions between bands is already over 1 at 0.3 eV, the lowest energy that is looked at, so no onset is given. A clear window, in which it stays under 1 just above the plasmon, is looked for only where the plasmon lies under 5 eV.", "At 633 nm, depending on the polarisation, it reflects 60% across c and 64% along c, a contrast of 4 points.", "The absorption of a small sphere of it in water has no strong, clear peak between 0.5 and 5 eV, but rises to 71 μm² per μm³ by 5 eV. The sphere's plasmon needs ε₁ near −3.5 and a small ε₂.", "From 2.12 eV to 2.38 eV, ε₁ is negative for one polarisation and positive for another, and that is the widest of several such stretches. But to count as hyperbolic it has to be larger in size than ε₂ in both, and no such range is 0.05 eV wide. Within that stretch it comes nearest at 2.14 eV, where ε is 1.2 + 31i across c and −1.8 + 48i along c."]}, "run_times": {"this_property": ["r²SCAN single point with independent-particle optics (4 atoms, 4,056 k-points, 2,028-point k-mesh for the optics, 72 bands, k·p interpolation between the k-points, spin-polarised): 3.8 min on 4 vCPUs (Intel Xeon)."]}}